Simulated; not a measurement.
{"formula": "SrMg3Rh", "space_group": "P2_1/m", "property": "orbital make-up of the electronic states", "method": {"name": "r²SCAN, with Löwdin's projections of the states", "program": "our DFT code", "known_error": "In our tests on 61 crystals, our DFT code and VASP agreed within 0.05 eV on a centre and 1 point on a share nine times in ten, but another choice of orbitals often changes a share by 10 to 60% of itself, and typically moves a centre by 0.1 eV, or by 0.3 for an early metal's d and 0.7 for a metal's p."}, "notes": ["Our DFT code projects the states on free atoms' orbitals, made orthogonal by Löwdin's method, and our own script averages over energy, so counts and shares are approximate.", "A shell's centre is the mean energy of the middle 80% of its filled states, over all its element's atoms, and its marks are the means around their 10% and 90% points. Its count includes its share of the bonds, so a formally empty shell has one too.", "Energies are from the Fermi level, and states are counted down to −12 eV. A shell may have gaps between its marks, so its centre is a mean and needn't be a level. Weight in a distant band can pull a mark far out, and the centre too.", "Densities of states are of both spins, and are converged to about 5%, except beside narrow peaks and in dips. Those at the Fermi level are averaged over about 0.1 eV, so beside a steep edge they take in its tail.", "The empty d shell of Sr is projected on for the shares, and not for the counts.", "The d shell of Sr is wide enough to take in part of the neighbours' states, so its weight at the Fermi level can be too high."], "caution": "Some of these results are doubtful; see the notes after them.", "structure": {"cell": {"a": 5.864, "b": 6.247, "c": 7.263, "beta": 113.15}, "sites": [["Sr", "2e", 0.0649, 0.25, 0.3774], ["Mg", "2e", 0.0329, 0.25, 0.8645], ["Mg", "4f", 0.4669, 0.5043, 0.2101], ["Rh", "2e", 0.636, 0.25, 0.5335]], "relaxed_in": "r²SCAN", "starting_structure": "a calculated one from the Alexandria database"}, "values": {"filled_shells": {"Rh 4d": {"electrons_per_atom": 9.1, "centre_eV": -1.87, "lower_mark_eV": -2.7, "upper_mark_eV": -1.0}}, "states_at_the_fermi_level_per_eV_per_atom": 0.52, "mean_states_per_eV_per_atom_in_ranges_from_the_fermi_level": {"−1.5 to 0 eV": 0.63, "−0.3 to 0 eV": 0.5, "0 to 0.3 eV": 0.5, "0 to 1.5 eV": 0.53}, "shares_at_the_fermi_level_percent": {"Sr 4d": 25, "Rh 4d": 19, "the rest": 56}, "states_at_the_fermi_level_per_eV_per_atom_of_its_element": {"Sr 4d": 0.64, "Rh 4d": 0.49}}, "ground_state": {"method": "r²SCAN", "program": "our DFT code", "energy_above_hull_meV_per_atom": 84, "magnetic_order": "none"}, "notes_on_the_results": {"notes": ["Within 1.5 eV of the Fermi level the density of states, per eV and atom and averaged over about 0.1 eV, is highest (1.20) at the lower end of that range. Within 1.5 eV of the Fermi level it is lowest (0.42) at −0.55 eV.", "The rest of the states lies in shells that aren't named, such as most elements' outer s, or in no orbital, as between the atoms. At the Fermi level it is so large that the named shells are a poor description. Most metals' empty p shells aren't projected on, so their neighbours' counts and shares take in part of that weight."]}, "run_times": {"this_property": ["Our DFT code, r²SCAN single point with density of states, 2 runs (10 atoms, 252 k-points, 1,320-point k-mesh for the density of states): 50 to 52 s each on 16 vCPUs (Intel Xeon).", "Of these, the runs added for the analysis of the shells (methods run: r²SCAN) used 13 vCPU-minutes.", "Of these, the runs added for the analysis of the Fermi level (methods run: r²SCAN) used 14 vCPU-minutes.", "A calculation may also rest on runs that weren't added for it."]}}